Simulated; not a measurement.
{"formula": "Rb2NpF7", "space_group": "C2/c", "property": "Mössbauer parameters", "of": {"nucleus": "237Np"}, "method": {"name": "r²SCAN", "program": "dft", "known_error": "In our tests its isomer shifts missed 6 measured ones by 6 mm/s on average, of a range of 92."}, "notes": ["The parameters are for atoms at rest. They are calculated with harder PAW data than usual. Velocities are for the γ ray of 59.54 keV. They are calculated without the U, on the structure and in the magnetic order that r²SCAN+U gave. The coupling is eQVzz, for the ground level's tabulated quadrupole moment Q of +3886 mb (Stone, IAEA, INDC(NDS)-0833, 2021).", "The isomer shift is against NpAl₂, from the density at the nucleus by a straight line that is fitted to the measured shifts of 6 sites. So few sites, of which only one is in a metal, make the known error itself unsure. The one of Np(VI) was missed by 16 mm/s when it was left out of the fit. We haven't compared this nucleus's calculated couplings with measured ones.", "Spin–orbit coupling is left out, which can move the gradients at and beside Np. In our tests it moved some heavy elements' by next to nothing, and Bi's in Bi₂Se₃ by over half.", "The gradients are those of the magnetic state, whose order, uneven filling of the orbitals or slight distortion can give a site a gradient or an asymmetry that the structure's symmetry forbids.", "The remaining notes are on the crystal's structure and ground state.", "The ground state's moments on neptunium are the spins alone, without the orbital moments that spin–orbit coupling brings. The real moments on neptunium, and their order, may be quite different, or they may vanish.", "With spin–orbit coupling a gap in r²SCAN+U is usually too narrow, so it needn't be nearer the real one than the gap without.", "r²SCAN+U can choose the wrong magnetic order, or give one to a crystal that really has none."], "caution": "The crystal's structure or ground state is in some doubt; see the notes after the results.", "structure": {"cell": {"a": 14.023, "b": 6.952, "c": 8.078, "beta": 124.4}, "sites": [["Rb", "8f", 0.1717, 0.01, 0.115], ["Np", "4e", 0, 0.4734, 0.25], ["F", "4e", 0, 0.1559, 0.25], ["F", "8f", 0.0743, 0.3732, 0.0808], ["F", "8f", 0.1104, 0.2905, 0.7904], ["F", "8f", 0.1702, 0.3804, 0.4807]], "relaxed_in": "r²SCAN+U (U = 1 eV on Np)", "starting_structure": "a calculated one from the Alexandria database"}, "values": {"sites": {"Np": {"isomer_shift_mm_per_s": -36, "quadrupole_coupling_mm_per_s": null}}}, "ground_state": {"method": "r²SCAN+U", "program": "dft", "energy_above_hull_meV_per_atom": 0, "magnetic_order": "ferromagnetic", "kind_of_order_is_decided_in_this_method": false}, "notes_on_the_results": {"notes": ["At Np the calculation gives a quadrupole coupling eQVzz of +79.07 mm/s, from Vzz = +40.4 at 64° to its shortest bond (to F) and η = 0.67, with Vzz in 10²¹ V/m².", "No quadrupole coupling is given as a value, since the f shell may be partly filled, and this calculation can't be relied on for which of its orbitals are filled.", "No hyperfine field is given, since at Np it usually comes mostly from the 5f electrons' orbital moment, which needs spin–orbit coupling.", "The remaining notes are on the crystal's structure and ground state.", "The magnetic order is undecided, since the lowest states are too close to rank with confidence.", "The electrons with a U may settle in several states, and this is the lowest that a search found in this cell."]}, "run_times": {"this_property": ["r²SCAN single point (20 atoms, 30 k-points, spin-polarised): 75 s on 4 vCPUs (Intel Xeon).", "r²SCAN single point (20 atoms, 135 k-points, spin-polarised): 42 s on 16 vCPUs (Intel Xeon).", "r²SCAN single point with electric field gradients (20 atoms, 135 k-points, spin-polarised, 800 eV cutoff): 2.8 min on 16 vCPUs (Intel Xeon).", "Together these used 60 vCPU-minutes."]}}